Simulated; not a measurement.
{"formula": "Li6OsO6", "space_group": "R-3", "property": "electric field gradients and quadrupole couplings", "method": {"name": "r²SCAN", "program": "dft", "known_error": "These runs use the DFT code's usual PAW data, as the ground state did."}, "notes": ["The gradients are for atoms at rest. Vzz is the tensor's principal value of largest size. A coupling is the size of eQVzz/h, for the isotope's tabulated quadrupole moment Q (Stone, IAEA, INDC(NDS)-0833, 2021).", "Spin–orbit coupling is left out, which can move the gradients at and beside Os. In our tests it moved some heavy elements' by next to nothing, and Bi's in Bi₂Se₃ by over half.", "We haven't compared a gradient at Os with measurement, so the known error doesn't cover it.", "The gradient at Os depends on how its open d shell is filled, which spin–orbit coupling, left out here, can change. In our tests on four salts of Fe with nearly degenerate d orbitals, the splittings were mostly 1.6 to 3 times too large.", "The remaining notes are on the crystal's structure and ground state.", "The magnetic orders were compared without spin–orbit coupling, which is strong on Os, and can change which is lowest.", "r²SCAN can choose the wrong magnetic order, or give one to a crystal that really has none."], "caution": "The crystal's structure or ground state is in some doubt; see the notes after the results.", "structure": {"cell": {"a": 7.77, "c": 6.907}, "sites": [["Li", "18f", 0.0352, 0.2644, 0.6751], ["Os", "3a", 0, 0, 0], ["O", "18f", 0.0563, 0.2245, 0.1624]], "relaxed_in": "r²SCAN", "starting_structure": "a calculated one, made by putting other elements into a structure from the Materials Project or the Crystallography Open Database and relaxing it with the learned potential PET-OMat"}, "values": {"sites": {"Li": {"Vzz_1e21_V_per_m2": -0.134, "asymmetry": 0.33, "isotope": "7Li", "quadrupole_coupling_size_MHz": 0.13, "highest_NQR_line_MHz": 0.066}, "Os": {"Vzz_1e21_V_per_m2": -18.9, "asymmetry": 0.12, "Vzz_axis": "towards a neighbouring O", "isotope": "189Os", "quadrupole_coupling_size_MHz": 392, "highest_NQR_line_MHz": 197}, "O": {"Vzz_1e21_V_per_m2": 6.64, "asymmetry": 0.27, "isotope": "17O", "quadrupole_coupling_size_MHz": 4.11, "highest_NQR_line_MHz": 1.22}}}, "ground_state": {"method": "r²SCAN", "program": "dft", "energy_above_hull_meV_per_atom": 0, "magnetic_order": "antiferromagnetic"}, "notes_on_the_results": {"notes": ["By Löwdin's projections in the DFT code, Os's d orbitals hold 5.63 electrons, and dxy + dx²−y² − (dxz + dyz)/2 − dz² is −0.36, with z along the axis of Vzz. These counts move charge from anions to cations, so they compare only between sites with like neighbours, and to about 0.03 electron. A positive imbalance makes Vzz more positive, but uneven p orbitals, which aren't counted, often outweigh it.", "The gradients are those of the magnetic state, whose order, uneven filling of the orbitals or slight distortion can give a site a gradient or an asymmetry that the structure's symmetry forbids. Where it makes a site's atoms differ, the largest is given. Vzz runs from −0.13 to +0.07 at Li and from −5.32 to +6.64 at O. An NQR line leaves out the hyperfine field of that order, which would split it.", "The remaining notes are on the crystal's structure and ground state.", "In its magnetic order, a distortion strains the crystal by up to 1.3% and shifts atoms by up to 0.05 Å, which is averaged out in the structure that is given.", "Without a U, the gap in r²SCAN of a compound with moments on an open d shell can be several times too narrow."]}, "run_times": {"this_property": ["r²SCAN single point with electric field gradients (26 atoms, 512 k-points, spin-polarised): 1.8 min on 16 vCPUs (Intel Xeon).", "r²SCAN single point (26 atoms, 512 k-points, spin-polarised): 4.8 min on 16 vCPUs (Intel Xeon).", "Together these used 1.8 vCPU-hours."]}}